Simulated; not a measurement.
{"material": "amorphous Y₄₇Zr₂₇La₁₉Si₇ oxynitride with 23% N", "family": "amorphous high-κ oxides", "design": {"base": "Y", "second": "Si", "second_percent": 7, "third": "Zr", "third_percent": 27, "fourth": "La", "fourth_percent": 19, "nitrogen": 23}, "nominal_atomic_percent": {"La": 7.61, "N": 13.79, "O": 46.17, "Si": 2.8, "Y": 18.82, "Zr": 10.81}, "method": "One cell of this glass, which learned potentials quenched from the melt and DFT then relaxed. One cell's values scatter about the glass's. Springs kept the hot anions from pairing. So fast a quench leaves more disorder than a real glass has, and the composition may really crystallise or unmix. VASP then calculated the cells in r²SCAN+rVV10 at one k-point, without spin. A cell counts as relaxed if no force is over 0.15 eV/Å. A learned potential proposes how the ions follow a strain or a field, and directions in which it slides are pinned. That can leave one cell's modulus a fifth too high. The moduli are Voigt's averages, an upper bound. Neighbours are counted within 1.32 times the cation's usual distance to its three nearest anions, and their means are over the cations. The mean bond length averages each kind of bond's median. The formation energy is from the elements' crystals and molecules, whose runs had their own cutoff and k-meshes, with no correction. The electrons' responses are plain r²SCAN's. The spectrum is of independent electrons on a finer mesh, with the empty bands raised by HSE06's shift. Tauc's line is fitted where α is 30,000 to 200,000 per cm, and no gap is given where it ends well below the cells' lowest transitions. The index is at 633 nm, from ε∞ in a finite field, with that spectrum's dispersion.", "check_against_measurements": {"summary": "Against measurements on dense films and bulk glasses of oxides and oxynitrides, this method's mean error, and its root-mean-square error in a change, were: density 1% low and 5% (45 cases); Young's modulus 18% low and 21% (29 cases); index 1% high and 3% (34 cases); dielectric constant κ 3% low and 37% (76 cases); Tauc gap 13% low and 23% (31 cases, and 1 with no value). Over amorphous materials of all sorts, they were 1% high and 2% for 50 bond lengths, and 1% high and 13% for 53 coordination numbers. No formation energy or thermal conductivity was compared.", "properties": {"density": {"bar": "met", "least_change_taken_as_resolved": "12%"}, "Young's modulus": {"bar": "missed, with an error in a change of 21% (23% among films), against a bar of 11% and 64% for predicting no change", "least_change_taken_as_resolved": "26%"}, "refractive index": {"bar": "missed, with an error in a change of 4.1% among films, against a bar of 3.5% and 19% for predicting no change", "least_change_taken_as_resolved": "7%"}, "dielectric constant κ": {"bar": "missed, with an error in a change of 37% (45% among films), against a bar of 15% and 90% for predicting no change", "least_change_taken_as_resolved": "57%"}, "Tauc gap": {"bar": "missed, with an error in a change of 23%, against a bar of 9% and 39% for predicting no change", "least_change_taken_as_resolved": "26%"}, "mean bond length": {"bar": "missed, with an error in a change of 2.7% among films, against a bar of 2% and 22% for predicting no change", "least_change_taken_as_resolved": "4%"}, "mean coordination number": {"bar": "missed, with an error in a change of 13% (15% among films), against a bar of 10% and 69% for predicting no change", "least_change_taken_as_resolved": "17%"}}}, "atoms_in_the_cell": {"La": 7, "N": 14, "O": 46, "Si": 3, "Y": 19, "Zr": 11}, "density_g_per_cm3": 5.378, "youngs_modulus_gpa": 110.991, "mean_coordination": 6.15, "mean_bond_length_angstrom": 2.28, "formation_energy_ev_per_atom": -3.19, "static_dielectric_constant": 24.248, "refractive_index": 2.197, "tauc_gap_ev": 3.784, "bulk_modulus_gpa": 108.279, "shear_modulus_gpa": 41.752, "electronic_dielectric_constant": 4.604, "hse06_gap_between_levels_at_gamma_ev": 3.931, "failures": [], "structure_from_the_learned_potential": {"cubic_cell_side_angstrom": 11.332, "positions_angstrom": {"La": [[11.156, 5.397, 11.263], [6.697, 2.33, 2.466], [10.605, 0.757, 0.182], [0.957, 3.447, 5.82], [2.606, 8.113, 1.804], [3.256, 0.414, 0.958], [4.29, 4.328, 0.13]], "N": [[5.356, 5.97, 7.229], [3.07, 2.853, 1.73], [1.53, 9.981, 0.817], [1.809, 1.61, 7.172], [10.037, 4.642, 5.298], [2.84, 4.885, 9.559], [3.741, 7.519, 4.003], [8.42, 0.125, 6.906], [2.9, 10.363, 5.568], [8.458, 8.843, 1.643], [7.771, 3.447, 4.317], [8.277, 2.851, 6.829], [3.53, 10.192, 9.828], [2.722, 7.846, 7.067]], "O": [[5.618, 10.694, 0.339], [5.451, 3.218, 6.754], [7.633, 6.42, 1.901], [0.351, 7.044, 5.841], [2.803, 4.93, 6.684], [0.871, 1.139, 1.973], [4.859, 1.862, 4.399], [4.464, 6.997, 0.894], [1.06, 8.675, 3.766], [8.308, 1.116, 0.719], [6.13, 8.787, 3.093], [10.448, 9.894, 10.777], [8.626, 8.961, 5.249], [5.236, 4.257, 2.324], [1.005, 7.701, 10.04], [8.023, 5.529, 7.253], [9.258, 4.39, 10.203], [10.191, 1.937, 5.026], [0.939, 0.511, 9.769], [2.224, 1.9, 4.369], [8.508, 8.059, 7.972], [0.521, 4.018, 8.095], [10.56, 6.335, 8.276], [0.082, 10.67, 5.531], [7.049, 7.545, 10.862], [3.923, 2.418, 9.297], [0.386, 9.49, 7.98], [10.766, 4.544, 2.342], [7.315, 1.576, 9.054], [5.974, 4.633, 9.699], [8.113, 3.84, 1.547], [10.365, 10.638, 2.755], [1.894, 4.476, 3.713], [9.722, 6.915, 3.565], [7.358, 0.305, 3.752], [7.3, 6.284, 4.481], [5.509, 9.0, 5.952], [0.616, 3.14, 0.097], [5.865, 8.756, 8.729], [9.926, 1.741, 8.677], [0.68, 6.908, 1.608], [3.474, 10.418, 2.762], [5.051, 0.344, 7.185], [4.836, 5.012, 4.674], [9.59, 7.157, 0.009], [5.655, 2.255, 0.134]], "Si": [[9.139, 3.174, 5.349], [8.499, 1.491, 7.899], [8.136, 7.461, 0.708]], "Y": [[9.509, 6.813, 6.191], [5.142, 8.773, 10.81], [10.754, 8.868, 1.462], [1.722, 2.666, 9.31], [0.024, 0.295, 7.593], [6.52, 1.469, 5.843], [9.398, 11.154, 4.683], [7.355, 10.708, 1.664], [4.062, 9.54, 7.639], [7.615, 3.107, 10.776], [1.218, 10.938, 3.563], [9.711, 4.251, 8.149], [5.448, 6.366, 2.9], [6.857, 6.6, 8.782], [1.498, 6.204, 8.241], [0.456, 6.273, 3.718], [7.312, 9.527, 7.056], [5.292, 0.843, 9.617], [10.222, 8.254, 9.307]], "Zr": [[6.613, 4.73, 5.969], [1.112, 3.07, 2.104], [4.366, 4.317, 8.253], [3.282, 0.976, 5.962], [1.242, 8.882, 5.984], [7.994, 8.062, 3.574], [4.472, 9.355, 4.271], [3.752, 3.432, 3.621], [8.835, 4.929, 3.095], [3.861, 6.492, 5.939], [1.507, 9.79, 10.112]]}}, "structure_relaxed_by_dft": {"cubic_cell_side_angstrom": 11.307, "positions_angstrom": {"La": [[11.153, 5.405, 11.181], [6.672, 2.317, 2.442], [10.601, 0.719, 0.241], [0.963, 3.456, 5.817], [2.612, 8.116, 1.768], [3.238, 0.43, 0.939], [4.303, 4.304, 0.106]], "N": [[5.366, 5.929, 7.22], [3.065, 2.846, 1.712], [1.449, 10.017, 0.838], [1.823, 1.601, 7.173], [10.042, 4.626, 5.305], [2.839, 4.874, 9.526], [3.721, 7.517, 3.955], [8.417, 0.109, 6.91], [2.882, 10.342, 5.55], [8.426, 8.819, 1.638], [7.769, 3.423, 4.295], [8.237, 2.842, 6.811], [3.496, 10.133, 9.861], [2.705, 7.843, 7.065]], "O": [[5.64, 10.682, 0.334], [5.404, 3.176, 6.701], [7.606, 6.401, 1.893], [0.357, 7.025, 5.829], [2.813, 4.955, 6.649], [0.83, 1.177, 2.033], [4.875, 1.854, 4.329], [4.476, 6.976, 0.892], [1.018, 8.656, 3.719], [8.311, 1.13, 0.732], [6.12, 8.802, 3.082], [10.392, 9.859, 10.759], [8.594, 8.95, 5.239], [5.233, 4.245, 2.321], [0.979, 7.673, 10.028], [8.009, 5.513, 7.225], [9.202, 4.458, 10.157], [10.185, 1.916, 5.081], [0.921, 0.493, 9.738], [2.258, 1.925, 4.395], [8.466, 8.049, 7.931], [0.521, 4.022, 8.092], [10.528, 6.337, 8.261], [0.081, 10.636, 5.521], [7.057, 7.524, 10.818], [3.908, 2.386, 9.328], [0.361, 9.467, 7.967], [10.735, 4.552, 2.335], [7.299, 1.567, 9.042], [5.952, 4.606, 9.648], [8.094, 3.841, 1.53], [10.302, 10.626, 2.741], [1.89, 4.466, 3.688], [9.721, 6.924, 3.529], [7.337, 0.298, 3.79], [7.307, 6.257, 4.467], [5.42, 8.822, 5.966], [0.597, 3.127, 0.081], [5.845, 8.754, 8.723], [9.898, 1.768, 8.67], [0.735, 6.86, 1.586], [3.457, 10.401, 2.745], [5.086, 0.279, 7.143], [4.832, 5.025, 4.663], [9.586, 7.138, 0.034], [5.679, 2.25, 0.134]], "Si": [[9.128, 3.166, 5.343], [8.475, 1.489, 7.884], [8.124, 7.441, 0.707]], "Y": [[9.488, 6.814, 6.182], [5.16, 8.747, 10.797], [10.727, 8.814, 1.505], [1.708, 2.653, 9.304], [0.0, 0.304, 7.58], [6.521, 1.449, 5.79], [9.385, 11.121, 4.694], [7.361, 10.688, 1.682], [4.03, 9.532, 7.652], [7.652, 3.085, 10.757], [1.214, 10.909, 3.545], [9.684, 4.253, 8.116], [5.446, 6.348, 2.87], [6.86, 6.553, 8.766], [1.495, 6.205, 8.206], [0.479, 6.268, 3.709], [7.242, 9.504, 7.032], [5.321, 0.834, 9.633], [10.159, 8.253, 9.286]], "Zr": [[6.597, 4.707, 5.941], [1.095, 3.099, 2.085], [4.343, 4.292, 8.205], [3.293, 0.98, 5.955], [1.223, 8.869, 5.964], [7.974, 8.035, 3.575], [4.464, 9.339, 4.252], [3.752, 3.438, 3.614], [8.816, 4.915, 3.07], [3.894, 6.55, 5.928], [1.469, 9.757, 10.104]]}}, "run_times": ["melt and quench on the learned potential PET-MAD-S 1.6 (with VASP's single points, to correct its pressure), 6 runs (95 to 105 atoms): 6,004 to 8,937 s each on 4 vCPUs (AMD EPYC).", "r²SCAN+rVV10 relaxation in VASP, 6 runs (95 to 105 atoms): 528 to 2,067 s each on 16 vCPUs (AMD EPYC, Intel Xeon).", "r²SCAN response to a field in VASP, 4 runs (95 to 102 atoms): 2,080 to 4,826 s each on 16 vCPUs (AMD EPYC, Intel Xeon).", "r²SCAN+rVV10 force constants in VASP, 4 runs (95 to 102 atoms): 751 to 926 s each on 16 vCPUs (AMD EPYC).", "r²SCAN+rVV10 elastic constants in VASP, 5 runs (95 to 105 atoms): 896 to 1,718 s each on 16 vCPUs (AMD EPYC, Intel Xeon).", "HSE06 levels in VASP, 4 runs (95 to 102 atoms): 331 to 555 s each on 16 vCPUs (AMD EPYC, Intel Xeon).", "r²SCAN optical spectrum in VASP, 4 runs (95 to 102 atoms): 932 to 1,471 s each on 16 vCPUs (AMD EPYC, Intel Xeon).", "r²SCAN+rVV10 elastic constants in VASP, with no result: 2,060 s on 16 vCPUs (AMD EPYC)."]}